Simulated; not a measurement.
{"formula": "Eu3BiV4O16", "space_group": "C222", "property": "Mössbauer parameters", "of": {"nucleus": "151Eu"}, "method": {"name": "r²SCAN", "program": "dft", "known_error": "In our tests its isomer shifts missed 26 measured ones by 1.3 mm/s on average, of a range of 14."}, "notes": ["The parameters are for atoms at rest. Velocities are for the γ ray of 21.54 keV. The coupling is eQVzz, for the ground level's tabulated quadrupole moment Q of +903 mb (Stone, IAEA, INDC(NDS)-0833, 2021). A site's number counts its element's sites in the structure's order.", "The isomer shift is against EuF₃, from the density at the nucleus by a straight line that is fitted to the measured shifts of 26 sites. It spreads the shifts of Eu(II) about half as widely again as they are measured. For Eu(III) it has held only in oxides and a fluoride. Beside Cl and Br, r²SCAN left that ion partly divalent, and its shift 4 mm/s too low. We haven't compared this nucleus's calculated couplings with measured ones.", "Spin–orbit coupling is left out, which can move the gradients at and beside Eu and Bi. In our tests it moved some heavy elements' by next to nothing, and Bi's in Bi₂Se₃ by over half.", "The gradients are those of the magnetic state, whose order, uneven filling of the orbitals or slight distortion can give a site a gradient or an asymmetry that the structure's symmetry forbids.", "The line was fitted to shifts from −13.6 to +0.8 mm/s, so one outside that range may be further off.", "The remaining notes are on the crystal's structure and ground state.", "r²SCAN puts Eu's filled 4f levels too high, which narrows the gap of a compound of divalent Eu or closes it, and its volume can be 5% too small. It also binds trivalent Eu too weakly, by about 0.6 eV for each Eu atom beyond its usual error, in our test against measurement.", "Beside the open 4f shell of trivalent Ce, Eu or Yb, the gap in r²SCAN usually opens at the 4f levels, and was 4 to 8 times too narrow in our tests on five oxides.", "r²SCAN can choose the wrong magnetic order, or give one to a crystal that really has none."], "caution": "The crystal's structure or ground state is in some doubt; see the notes after the results.", "values": {"sites": {"Eu1": {"isomer_shift_mm_per_s": 1.5, "quadrupole_coupling_mm_per_s": null}, "Eu2": {"isomer_shift_mm_per_s": 1.5, "quadrupole_coupling_mm_per_s": null}}, "mean_isomer_shift_mm_per_s": 1.5}, "structure": {"cell": {"a": 6.38, "b": 10.285, "c": 10.259}, "sites": [["Eu", "2a", 0, 0, 0], ["Eu", "4k", 0.25, 0.25, 0.2488], ["Bi", "2c", 0.5, 0, 0.5], ["V", "2b", 0, 0.5, 0], ["V", "2d", 0, 0, 0.5], ["V", "4k", 0.25, 0.25, 0.7519], ["O", "8l", 0.0788, 0.3396, 0.6606], ["O", "8l", 0.0783, 0.1598, 0.8422], ["O", "8l", 0.17, 0.0909, 0.4085], ["O", "8l", 0.171, 0.4093, 0.0904]], "relaxed_in": "r²SCAN", "starting_structure": "a guess, made by putting other elements into another crystal's structure, and relaxing or resizing it with learned potentials"}, "ground_state": {"method": "r²SCAN", "program": "dft", "energy_above_hull_meV_per_atom": 0, "magnetic_order": "ferromagnetic", "kind_of_order_is_decided_in_this_method": false}, "notes_on_the_results": {"notes": ["At Eu1 the calculation gives a quadrupole coupling eQVzz of +8.77 mm/s, from Vzz = +6.98 along a and η = 0.08, with Vzz in 10²¹ V/m².", "At Eu2 the calculation gives a quadrupole coupling eQVzz of +7.41 mm/s, from Vzz = +5.90 along a and η = 0.21, with Vzz in 10²¹ V/m².", "No quadrupole coupling is given as a value, since the f shell isn't half full, and this calculation can't be relied on for which of its orbitals are filled.", "No hyperfine field is given, since in our tests at Eu and Gd its contact part was 3 to 8 times the whole measured field.", "The remaining notes are on the crystal's structure and ground state.", "Its Eu has a moment of about 6 μB, which marks it as trivalent, or nearly so. The real trivalent ion has no moment in its ground state, since its orbital moment, which is left out here, cancels its spin. r²SCAN also puts its one empty majority-spin 4f level at or just above the Fermi level, which closes any real gap or makes it far too narrow.", "The magnetic order is undecided, since the lowest states are too close to rank with confidence.", "The gap depends on the order: in r²SCAN and on the same k-points, another state, with opposed spins and no net moment, has a gap that is 0.06 eV wider."]}, "run_times": {"this_property": ["r²SCAN single point with electric field gradients, 3 runs (24 atoms, 108 k-points, spin-polarised): 2.5 to 5.6 min each on 16 vCPUs (Intel Xeon), summing to 12 min."]}}